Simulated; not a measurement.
{"formula": "Tl3CuNb2Se12", "space_group": "P2_1/c", "property": "relaxed structure and ground state", "method": {"name": "AM05", "program": "VASP 6.6.1", "in_general": "The crystal is relaxed with density functional theory in VASP, a plane-wave PAW code, using AM05, a GGA functional, with spin. DFT starts from a learned potential's guess (PET-MAD or PET-OMat) where that lies near the starting structure, and from the starting structure too where the guess goes far. A few collinear magnetic orders are tried wherever a moment survives, and the relaxation keeps the starting symmetry unless such an order lowers it. All this is at 0 K, for perfectly ordered crystals, without zero-point energy, spin–orbit coupling, a Hubbard U or long-range dispersion forces. VASP gives the energies, forces and stresses, and our own optimiser moves the atoms and the cell, with the stress corrected for the finite cutoff.", "caveats": ["Spin–orbit coupling, which is left out, may narrow or close this gap. In our tests on 202 insulators with thallium, pooled over methods from PBE and r²SCAN to hybrids and G₀W₀, it took 0.15 eV off the gap in the median, and up to 1.0."]}, "values": {"volume_Å3_per_atom": 27.52, "density_g_per_cm3": 6.07, "formation_energy_eV_per_atom": -0.454, "band_gap_eV": 0.94, "least_direct_gap_eV": 0.98, "magnetic_order": "none"}, "structure": {"cell": {"a": 9.778, "b": 13.63, "c": 17.045, "beta": 119.28}, "sites": [["Tl", "4e", 0.0935, 0.1, 0.2386], ["Tl", "4e", 0.211, 0.5846, 1.0123], ["Tl", "4e", 0.3291, 0.1254, 0.8676], ["Cu", "4e", 0.1035, 0.1985, 0.4291], ["Nb", "4e", 0.2165, 0.7307, 0.2188], ["Nb", "4e", 0.4062, 0.2239, 0.5862], ["Se", "4e", 0.0073, 0.6368, 0.631], ["Se", "4e", 0.0072, 0.1067, 0.0166], ["Se", "4e", 0.0781, 0.7025, 0.8022], ["Se", "4e", 0.082, 0.5741, 0.1536], ["Se", "4e", 0.1338, 0.2369, 0.5765], ["Se", "4e", 0.3285, 0.7184, 0.6184], ["Se", "4e", 0.3514, 0.6682, 0.3901], ["Se", "4e", 0.3683, 0.6041, 0.8221], ["Se", "4e", 0.3492, 0.1647, 0.4375], ["Se", "4e", 0.3986, 0.0894, 0.0684], ["Se", "4e", 0.3869, 0.0739, 0.6729], ["Se", "4e", 0.49, 0.6802, 0.2459]], "relaxed_in": "AM05", "starting_structure": "a measured one from the Crystallography Open Database", "before_relaxation": {"space_group": "P2_1/c", "cell": {"a": 9.575, "b": 13.172, "c": 16.83, "beta": 117.73}, "sites": [["Tl", "4e", 0.1076, 0.0904, 0.2336], ["Tl", "4e", 0.2391, 0.5797, 0.9969], ["Tl", "4e", 0.3253, 0.1179, 0.85], ["Cu", "4e", 0.1068, 0.1846, 0.4272], ["Nb", "4e", 0.2169, 0.7251, 0.2229], ["Nb", "4e", 0.4102, 0.222, 0.5837], ["Se", "4e", 0.0029, 0.6411, 0.6298], ["Se", "4e", 0.0041, 0.1147, 0.0177], ["Se", "4e", 0.0619, 0.7072, 0.8011], ["Se", "4e", 0.0881, 0.562, 0.1612], ["Se", "4e", 0.1307, 0.2258, 0.575], ["Se", "4e", 0.3333, 0.7203, 0.6204], ["Se", "4e", 0.3531, 0.6585, 0.3968], ["Se", "4e", 0.3597, 0.6012, 0.8231], ["Se", "4e", 0.3629, 0.1553, 0.4382], ["Se", "4e", 0.3916, 0.0844, 0.0617], ["Se", "4e", 0.3942, 0.0644, 0.6711], ["Se", "4e", 0.4973, 0.6792, 0.247]]}}, "measured": ["Measured at 175 K: a = 9.575 Å, b = 13.172 Å, c = 16.830 Å and β = 117.73° (McGuire et al., Chemistry of Materials, 2005; COD 4000525). The relaxed volume is 5.5% larger. In the measured cell, the relaxed fractional coordinates put the farthest atom 0.46 Å from its measured place. One Nb atom's nearest Cu in the measured crystal lies at 3.00 Å, and in the relaxed one those two lie 2.94 Å apart. Either the calculation or the measurement may be at fault, since published coordinates are often much less sure than the cell."], "notes_on_the_results": {"notes": ["Relaxed Tl₃CuNb₂Se₁₂: space group P2_1/c, 72 atoms in the primitive cell, 27.52 Å³ per atom, 6.07 g/cm³", "Neighbours: Tl1 has 7 Se at 3.07 to 3.71 Å and 1 Cu at 3.47 Å [1 more Se at 3.91 Å]. Tl2 has 6 Se at 3.12 to 3.60 Å [1 more Se at 3.79 Å]. Tl3 has 4 Se at 3.07 to 3.48 Å [TlSe₄, all to one side, with angles of 72 to 156°; 3 more Se at 3.70 to 3.75 Å]. Cu has 4 Se (2 at 2.38, 1 at 2.44 and 1 at 2.48 Å) and 2 Nb at 2.88 and 2.94 Å [CuSe₄ tetrahedron, angles 92 to 116°]. Nb1 and Nb2 have 7 Se at 2.45 to 2.85 Å and 1 Cu at 2.88 to 2.94 Å [distorted NbSe₇ pentagonal bipyramid]. Se1 has 2 Se at 2.48 and 2.80 Å, 1 Cu at 2.48 Å, 1 Nb at 2.59 Å and 2 Tl at 3.30 and 3.60 Å. Se2 has 3 Se (1 at 2.43, 1 at 2.48 and 1 at 2.95 Å, the nearest two 93° apart) and 1 Tl at 3.45 Å. Se3 has 1 Nb at 2.56 Å, 3 Se (1 at 2.80, 1 at 2.93 and 1 at 3.00 Å) and 2 Tl at 3.07 and 3.54 Å. Se4 has 1 Cu at 2.38 Å, 1 Nb at 2.47 Å (Cu–Se–Nb 75°) and 3 Tl (1 at 3.09, 1 at 3.22 and 1 at 3.60 Å). Se5 has 1 Se at 2.43 Å, 1 Cu at 2.44 Å, 1 Nb at 2.59 Å and 1 Tl at 3.60 Å. Se6 has 1 Se at 2.40 Å, 1 Nb at 2.54 Å (Se–Se–Nb 63°) and 2 Tl at 3.12 and 3.48 Å. Se7 has 2 Se at 2.44 and 2.93 Å and 2 Nb at 2.65 and 2.69 Å. Se8 has 2 Se at 2.39 and 3.00 Å, 2 Nb at 2.57 and 2.80 Å and 1 Tl at 3.64 Å. Se9 has 1 Cu at 2.38 Å, 1 Nb at 2.45 Å (Cu–Se–Nb 73°) and 2 Tl at 3.07 and 3.20 Å. Se10 and Se11 have 1 Se at 2.39 to 2.44 Å, 1 Nb at 2.56 to 2.58 Å (Se–Se–Nb 62 to 64°) and 1 Tl at 3.18 to 3.24 Å. Se12 has 1 Se at 2.40 Å and 2 Nb at 2.58 and 2.85 Å. The shortest Nb–Nb distance is 3.61 Å and Tl–Nb 3.88 Å.", "DFT ends in this structure both from the starting structure and from a learned potential's guess.", "Formation energy: −0.454 eV per atom, from hcp Tl (space group P6_3/mmc), fcc Cu (space group Fm-3m), bcc Nb (space group Im-3m) and trigonal Se (space group P3_121).", "Magnetism: no moments survive from a start with parallel spins.", "Band gap (AM05): 0.94 eV, indirect, from the zone-boundary point k = (0.5, 0, 0) to Γ. The least direct gap is 0.98 eV, at Γ. Spin–orbit coupling, which is left out, may narrow or close this gap. In our tests on 202 insulators with thallium, pooled over methods from PBE and r²SCAN to hybrids and G₀W₀, it took 0.15 eV off the gap in the median, and up to 1.0. Here k is in the reciprocal axes of the conventional cell."]}, "run_times": {"this_calculation": ["The learned potential PET-MAD, first guess at the structure, which DFT may not use (72 atoms): 20 s on 4 vCPUs (Intel Xeon).", "VASP, AM05 single point, 5 runs (72 atoms): from 14 min (4 k-points, spin-polarised, light settings) to 57 min (16 k-points) on 32 vCPUs, summing to 3.0 h.", "The learned potential PET-OMat, finite-difference Hessian to precondition DFT's relaxation, 5 runs (72 atoms): 19 to 32 s each on 4 vCPUs, summing to 2.2 min.", "VASP, AM05 relaxation, 5 runs (72 atoms): from 1.7 h (12 k-points, 5 steps) to 3.7 h (6 k-points, 9 steps) on 32 vCPUs, summing to 14 h.", "VASP, AM05 single point with band energies (72 atoms, 12 k-points, bands at 101 k-points): 4.5 h on 32 vCPUs (AMD EPYC).", "Together these used 697 vCPU-hours."]}}